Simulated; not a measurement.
{"formula": "Hf2PdSb3", "space_group": "P-4m2", "property": "electron–phonon coupling and superconductivity", "method": {"name": "Harmonic phonons and their coupling to the electrons by linear response in PBEsol, with spin–orbit coupling, and then the isotropic Eliashberg equations, with an assumed μ* of 0.13, the conventional value (arXiv:cond-mat/9604124), which we take at the phonons' root mean square energy", "program": "dft", "known_error": "In our tests on 11 heavy superconductors it gave 0.4 to 3.4 times the measured transition temperatures, and typically 0.8 times."}, "notes": ["The mesh of phonons stands for a supercell 11 Å wide. The electrons' smearing of 0.4 eV, with which the phonons were calculated, can hide a weak charge-density wave. For the sums over the Fermi surface, the phonons and their coupling were interpolated onto a much denser mesh.", "Our own script gets the gap at 0 K, which is Δ and not 2Δ, from the isotropic transition by Mitrović's fit, the coherence length from that gap, and the penetration depth from λ and the plasma energy, as means over directions for a crystal without defects.", "It's in PBEsol since we don't run r²SCAN's linear response with spin–orbit coupling."], "caution": "Some of these results are doubtful; see the notes after them.", "structure": {"cell": {"a": 3.934, "c": 8.568}, "sites": [["Hf", "2g", 0, 0.5, 0.2622], ["Pd", "1a", 0, 0, 0], ["Sb", "1b", 0.5, 0.5, 0], ["Sb", "2g", 0, 0.5, 0.6209]], "relaxed_in": "r²SCAN", "starting_structure": "a calculated one from the Materials Project"}, "values": {"electron_phonon_coupling_lambda": 0.53, "lambda_by_the_element_that_moves": {"Hf": 0.2, "Pd": 0.09, "Sb": 0.25}, "three_lowest_branches_share_of_lambda_percent": 28, "most_strongly_coupled_share_of_the_zone_that_gives_half_of_lambda_percent": 43, "superconducting_temperature_K": 1.1, "superconducting_temperature_at_other_mu_star_K": {"0.10": 1.8, "0.16": 0.61}, "superconducting_temperature_anisotropic_K": 1.2, "superconducting_temperature_by_mcmillans_formula_K": 1.3, "superconducting_temperature_by_allen_and_dynes_formula_K": 1.3, "superconducting_gap_meV": 0.17, "gap_spread_percent": 41, "london_penetration_depth_nm": 66, "coherence_length_nm": 400, "sommerfeld_coefficient_with_phonon_enhancement_mJ_per_K2_per_mol_of_formula_units": 10, "states_of_both_spins_at_fermi_level_per_eV_per_atom": 0.47, "plasma_energy_eV": 3.7, "root_mean_square_fermi_speed_1e6_m_per_s": 0.49, "coupling_weighted_logarithmic_mean_phonon_energy_meV": 11, "coupling_weighted_root_mean_square_phonon_energy_meV": 13, "lambda_times_mean_square_phonon_energy_meV2": 88, "phonon_energy_below_which_half_of_lambda_lies_meV": 11, "highest_phonon_energy_meV": 24}, "ground_state": {"method": "r²SCAN", "program": "dft", "energy_above_hull_meV_per_atom": 91, "magnetic_order": "none"}, "notes_on_the_results": {"notes": ["The values aren't for the structure given, but for the one to which it relaxes again in PBEsol without spin–orbit coupling, where its volume is 2.8% smaller.", "The anisotropic transition temperature is from equations that let the gap vary over the Fermi surface, and follow the density of states away from the Fermi level. At a quarter of that temperature, the middle 90% of the states at the Fermi level have gaps of 0.13 to 0.20 meV, a spread of 41% of their mean.", "With an eighth of the points on the mesh for the Fermi surface, λ comes out within 1%, and the transition within 0.1 K. The full mesh's density of states is within 3% of the converged one. The phonons' own mesh wasn't refined. At q = (0, 0, 0.5), q = (0.5, 0, 0.5) and q = (0.5, 0.5, 0.5) in the reciprocal axes of the cell that is given, where a distortion would double the primitive cell, the phonons are merely interpolated, so an instability there could be missed."]}, "run_times": {"this_property": ["PBEsol single point, 2 runs (6 atoms): 5 s (64 k-points) and 13 s (648 k-points) on 4 vCPUs (Intel Xeon).", "PBEsol relaxation (6 atoms, 294 k-points, 6 steps): 21 s on 4 vCPUs (Intel Xeon 6975P-C).", "PBEsol+SOC DFPT electron–phonon coupling with its ground state, Boltzmann resistivity and Eliashberg equations (6 atoms, 216 k-points, 8-point q-mesh, 4,096-point fine k- and q-mesh): 74 min on 60 vCPUs (Intel Xeon).", "Together these used 74 vCPU-hours."]}}